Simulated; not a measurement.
{"formula": "Ba2AuZrS5", "space_group": "Cmc2_1", "property": "relaxed structure and formation energy", "method": {"name": "r²SCAN+rVV10", "program": "dft"}, "notes": ["The values with spin–orbit coupling rest on a further run, with no atom moved. All the others leave it out.", "The hull is built from a list of measured and predicted phases of these elements, in the same method. Most of those were relaxed by a learned potential and then loosely by DFT, which in a few left the potential's cell as it was.", "In our tests the cohesive energies of 22 transition metals missed by 0.4 eV per atom on average, and a compound carries its elements' errors in proportion.", "The states at the Fermi level are averaged over about 0.1 eV.", "A label such as Ba1 counts that element's sites, in the structure's order.", "The formation energy is relative to bcc Ba, fcc Au, ω-Zr (lower in r²SCAN+rVV10 than its usual form) and orthorhombic S₈.", "Our list of phases has no other structure of this formula, so none was compared."], "values": {"formation_energy_eV_per_atom": -1.695, "energy_above_hull_meV_per_atom": 86, "cohesive_energy_eV_per_atom": 4.99, "band_gap_eV": 0.0, "states_at_fermi_level_per_eV_per_atom": 0.16, "unenhanced_sommerfeld_coefficient_mJ_per_K2_per_mol_of_atoms": 0.37, "density_g_per_cm3": 5.33, "volume_Å3_per_atom": 25.02, "magnetic_order": "none", "formation_energy_with_spin_orbit_eV_per_atom": -1.698, "band_gap_with_spin_orbit_eV": 0.0, "states_at_fermi_level_with_spin_orbit_per_eV_per_atom": 0.16, "dimensions_of_bonding": 3, "is_polar": true, "nearest_neighbours_Å": {"Au–S": 2.33, "Zr–S": 2.47, "Ba–S": 3.07}, "neighbours": {"Ba1": "8 S (7 at 3.10 to 3.29 and 1 at 3.92 Å) and 2 Ba at 3.88 Å [1 more S at 4.53 Å]", "Ba2": "8 S at 3.07 to 3.51 Å", "Au": "4 S (1 at 2.33, 2 at 2.39 and 1 at 3.19 Å) [AuS₃ trigonal plane; 1 more S at 3.64 Å]", "Zr": "6 S at 2.47 to 2.72 Å [ZrS₆ octahedron, angles 82 to 97°]", "S1": "2 Au at 2.39 Å (108° apart), 1 Zr at 2.72 Å and 2 Ba at 3.51 and 3.92 Å", "S2": "2 Zr at 2.59 Å (97° apart) and 3 Ba at 3.23 Å", "S3": "2 Zr at 2.62 Å (95° apart), 1 Au at 3.19 Å and 3 Ba (1 at 3.23 and 2 at 3.29 Å)", "S4": "1 Zr at 2.47 Å and 4 Ba (2 at 3.14 and 2 at 3.17 Å)", "S5": "1 Au at 2.33 Å and 4 Ba (2 at 3.07 and 2 at 3.10 Å)"}, "shortest_distances_of_other_pairs_Å": {"Au–Zr": 3.82, "Au–Au": 3.88, "Zr–Zr": 3.88, "Ba–Au": 3.97}, "lowest_mixture_of_other_formulas": [{"formula": "Ba3Zr2S7", "space_group": "P4_2/mnm", "share_of_atoms": 0.333, "formation_energy_eV_per_atom": -2.214, "structure_is_from": "the Materials Project"}, {"formula": "BaAu2S2", "space_group": "I4_1/amd", "share_of_atoms": 0.278, "formation_energy_eV_per_atom": -1.066}, {"formula": "BaZrS3", "space_group": "Pnma", "share_of_atoms": 0.278, "formation_energy_eV_per_atom": -2.162, "structure_is_from": "the Materials Project"}, {"formula": "BaS3", "space_group": "P-42_1m", "share_of_atoms": 0.111, "formation_energy_eV_per_atom": -1.321, "structure_is_from": "the Materials Project"}], "energy_above_that_mixture_meV_per_atom": 86}, "structure": {"cell": {"a": 3.875, "b": 18.452, "c": 12.594}, "sites": [["Ba", "4a", 0, 0.1203, 0], ["Ba", "4a", 0, 0.1267, 0.3846], ["Au", "4a", 0, 0.4619, 0.2521], ["Zr", "4a", 0, 0.2113, 0.688], ["S", "4a", 0, 0.0665, 0.6487], ["S", "4a", 0, 0.2917, 0.0511], ["S", "4a", 0, 0.2971, 0.3272], ["S", "4a", 0, 0.3453, 0.6894], ["S", "4a", 0, 0.5011, 0.4284]], "relaxed_in": "r²SCAN+rVV10", "before_relaxation": {"source": "a calculated one from the Alexandria database", "space_group": "Cmc2_1", "cell": {"a": 3.916, "b": 19.078, "c": 12.625}, "sites": [["Ba", "4a", 0, 0.1226, 0], ["Ba", "4a", 0, 0.1244, 0.3925], ["Au", "4a", 0, 0.4554, 0.2591], ["Zr", "4a", 0, 0.2173, 0.6936], ["S", "4a", 0, 0.0773, 0.6574], ["S", "4a", 0, 0.2891, 0.0564], ["S", "4a", 0, 0.2913, 0.3325], ["S", "4a", 0, 0.3478, 0.6934], ["S", "4a", 0, 0.4991, 0.4334]]}}, "notes_on_the_results": {"notes": ["DFT reaches this structure both by itself and after a learned potential has taken the relaxation's first steps. No distortion of lower symmetry was looked for, except any that an order of spins or orbitals brings, so the crystal may be unstable against one.", "Through its 8 S, Ba1 shares faces with 3 Ba, edges with 3 Ba, 2 Au and 3 Zr, and corners with 4 Ba, 2 Au and 3 Zr. Through its 8 S, Ba2 shares faces with 3 Ba and 1 Zr, edges with 3 Ba and 2 Zr, and corners with 4 Ba, 5 Au and 2 Zr. Through its 4 S, Au shares edges with 2 Ba and 2 Zr, and corners with 7 Ba and 2 Au (Au–S–Au 108°). Through its 6 S, Zr shares a face with 1 Ba, edges with 5 Ba, 2 Au and 2 Zr, and corners with 5 Ba.", "No lower state came from starting with parallel or opposed spins.", "Its electrons could fill whole bands, but these overlap the next by at least 1.46 eV."], "on_the_method": {"known_error": "On compounds with a large volume per atom in our tests, it missed measured formation enthalpies by 0.06 eV per atom and volumes by 1.7% on average. Its competing phases and elements may have used any of our builds. Put on one zero, their energies agreed within 0.13 meV per atom in nine of ten, but about one magnetic run in fifty ended in another state."}}, "run_times": {"relaxation_and_ground_state": ["The learned potential PET-MAD, first guess at the structure, which DFT may not use (18 atoms): 14 s on 4 vCPUs (AMD EPYC).", "r²SCAN+rVV10 single point, 2 runs (18 atoms, 20 k-points, spin-polarised): 27 to 28 s each on 4 vCPUs (AMD EPYC).", "r²SCAN+rVV10 single point, 9 runs: from 11 s (18 atoms, 80 k-points, light settings) to 96 s (36 atoms, 40 k-points, spin-polarised, light settings) on 16 vCPUs, summing to 4.8 min.", "r²SCAN+rVV10 relaxation, 2 runs (18 atoms): 20 s (40 k-points, 6 steps) and 29 s (80 k-points, 7 steps) on 16 vCPUs (AMD EPYC).", "r²SCAN+rVV10 single point with band energies (18 atoms, 120 k-points, bands at 118 k-points): 33 s on 16 vCPUs (AMD EPYC).", "r²SCAN+rVV10 single point with density of states (18 atoms, 81 k-points, 648-point k-mesh for the density of states): 24 s on 16 vCPUs (AMD EPYC).", "r²SCAN+rVV10+SOC single point with density of states (18 atoms, 81 k-points, 648-point k-mesh for the density of states): 1.9 min on 16 vCPUs (AMD EPYC).", "Together these used 2.3 vCPU-hours."]}}